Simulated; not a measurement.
{"property": "adsorption energy beyond DFT", "adsorbate": "HfCl4", "adsorbate_name": "hafnium tetrachloride", "adsorbate_formula": "Cl4Hf", "surface": "W(110), with half a layer of O in threefold hollows (2×1)", "series": ["Adsorption of compounds of Hf on W(110), with half a layer of O in threefold hollows (2×1), changing the ligands", "Adsorption of the compounds MCl4 on W(110), with half a layer of O in threefold hollows (2×1), changing the central atom M", "Adsorption of HfCl4 on metals with adsorbed O, changing the metal, with its usual cover of O"], "definition": "The energy of the slab with one adsorbate, less those of the relaxed clean slab and the free adsorbate, so that a negative one means binding. It has no zero-point, thermal or spin–orbit term.", "slab": "The slab was cut from the bulk crystal, with 4 atomic layers. The lowest 2 are held at the bulk's places. Its cell has 64 W and 8 O, and one adsorbate on one side, which is 0.88 per nm².", "structures": "A value beyond DFT is from single points on r²SCAN+rVV10's lattice and structures, and not at its own minimum. The structure with the adsorbate is the lowest found in which it stays whole, from poses that learned potentials proposed. Its Hf is bonded to 2 O of the surface; 1 of its Cl is bonded to 2 W of the surface; 1 of its Cl is bonded to 1 W of the surface.", "methods": {"RPA": "Exact exchange and the RPA's correlation on PBEsol's orbitals, with PAW, cutoffs of 570 eV for the orbitals and 200 eV for the response, and the DFT code's own corrections for that cutoff and for the mesh. It takes the whole slab, without spin, in a cell 24 Å high, with a shifted 2×2 mesh, and the free adsorbate in a box. The slab has Fermi–Dirac smearing of 0.1 eV.", "the functionals": "Plane-wave PAW DFT, with a dipole correction and Gaussian smearing of 0.2 eV, extrapolated to none. r²SCAN+rVV10 relaxed the slabs at a cutoff of 570 eV with a Γ-centred 3×3 mesh. rev-vdW-DF2 and vdW-DF2 each relaxed the lowest structure and its references again, with no search of its own (so a looser form may be lower in it) and with the slab scaled to its own lattice, at 510 eV (570 for vdW-DF2). The free adsorbate is in a box, at Γ with 0.01 eV of smearing. The DFT code's cutoffs are the middle of a smooth edge, and its single points have its search for lower electronic states. The slab's runs have no spin."}, "known_errors": {"beyond DFT": "This sort of face and adsorbate is unchecked against measurements. Against 16 measured energies of NH₃ and small organic molecules on Cu, Ag, Au and Pt, RPA erred by 0.12 eV (18%) on average, and missed our marks for changes between like cases; r²SCAN+rVV10 erred by 0.22 eV (31%) in the same cases. In tests of convergence alone, a finer mesh or a higher response cutoff moved the RPA by 0.01 eV (1%) on average.", "the functionals": "This sort of face wasn't checked against measurements. On others r²SCAN+rVV10 mostly bound small adsorbates too strongly, with mean errors of 23% for atoms, radicals and CO on bare metals, 31% for other molecules there and 41% on bare conducting compounds. Against the RPA on its own structures, on Cu, Ru, Mo and TiN, r²SCAN+rVV10 bound molecules more strongly by 0.42 eV on average (44%, in 38 cases), and atoms and radicals by 0.45 eV (12%, in 17). rev-vdW-DF2 did so by 21% and 13%. In 70 random cases, two searches that were at least as thorough as this one differed by over 0.05 eV in five (by up to 1.2 eV, or about 50%), and in a sixth only one of them found a minimum with the molecule whole. So a lower structure is missed in a few per cent or more. In 25 cases, 1.3 to 2 times the area moved the energy by 0.02 eV on average (1%), and 0.19 at most. On ten metallic faces two more held layers moved CO's and O's energies by 0.06 eV on average (2%), and by 0.13 at most."}, "notes": ["In r²SCAN+rVV10 the search also met a lower product of a reaction, so the whole adsorbate is at best metastable."], "doubts": ["Some of these results are doubtful; see the notes after them."], "adsorption_energy_eV": {"RPA": -1.99, "r²SCAN+rVV10": -2.18, "rev-vdW-DF2": -1.79, "vdW-DF2": -1.0}, "agreement": "All the methods agree on the sign.", "structure": {"about": "In Å, from the slab's nearest atom, with z along the outward normal.", "cell_ang": [[10.951, 0.0, 0.0], [-3.65, 10.325, 0.0], [0.0, 0.0, 29.0]], "adsorbate": ["Hf -0.15 -1.48 1.46", "Cl -2.64 -0.51 0.98", "Cl 2.09 -0.85 2.05", "Cl -0.83 -1.28 3.69", "Cl -1.22 -3.75 1.31"], "nearest_atoms_of_the_slab": ["O 0.00 0.00 0.00", "O 0.94 -2.55 -0.02", "W -1.58 -0.87 -1.30", "W -0.72 -3.44 -1.18", "W -4.21 -0.94 -1.26", "O -4.73 -2.63 -0.13", "W 1.31 -0.92 -1.32", "O -5.63 0.00 -0.13", "W -2.48 1.76 -1.33", "O -3.80 -5.20 -0.14", "W -3.34 -3.55 -1.28", "O 1.68 -5.18 -0.13", "O -1.03 2.58 -0.13", "W -2.38 -6.12 -1.28", "W 0.25 -6.01 -1.32", "W 3.91 -0.82 -1.33"]}, "notes_on_the_results": {"doubts": ["It counts as whole, but has 1 Hf–Cl bond stretched by over 18%, and so has gone part of the way to a reaction."]}, "run_times": ["the RPA on PBEsol's orbitals, in the DFT code, 2 runs (72 to 77 atoms): 241 to 258 s each on one H200.", "the RPA on PBEsol's orbitals, for the free adsorbate, in the DFT code (5 atoms): 23 s on one H100."]}